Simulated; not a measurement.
{"formula": "Fr2MnF6", "space_group": "Fm-3m", "property": "magnetic ordering temperature, exchange couplings and magnons", "method": {"name": "r²SCAN+U (U = 1.7 eV on Mn) fit to collinear orders' energies, with a classical Monte Carlo", "program": "The DFT code and UppASD 6.0.2", "known_error": "On oxides and fluorides with a U it was mostly too low, and came within a quarter of the measured ordering temperature for 7 of 9 in our first test but only 1 of 11 in a second, where it gave 0.1 to 2 times the measured one, and it was far too high for a ferromagnetic iodide."}, "notes": ["These values belong to the calculated collinear order, which may well not be the real one, and another order would have others.", "The couplings are from the energies of collinear orders, with the relaxed crystal held. 10 runs were made, in cells of up to 36 atoms. The k-meshes have 12 to 36 points.", "The model leaves out anisotropy, which can hold a collinear order against a small gain.", "The Curie–Weiss temperature is much rougher than an ordering temperature, and can have the wrong sign where couplings compete.", "A coupling's neighbours are the number of such pairs that an atom of its first site has, on average.", "With the same couplings, quantum spins S would have mean-field and Curie–Weiss temperatures (S + 1)/S times as large as these classical ones.", "With a U the couplings and magnons may still be too strong. Classical spins order too low, which can hide that in the temperature.", "The values leave out spin–orbit coupling.", "The remaining notes are on the crystal's structure and ground state.", "Nearly all the compounds of Fr from which the hull is built are copies of like elements' compounds, so a missing competing phase is likelier than usual.", "In our tests on five chlorides and bromides, the gap in r²SCAN with a U was up to 1.5 eV too narrow. We have tested no fluoride, whose gap may be several eV too narrow.", "With spin–orbit coupling a gap in r²SCAN+U is usually too narrow, so it needn't be nearer the real one than the gap without.", "r²SCAN+U can choose the wrong magnetic order, or give one to a crystal that really has none."], "caution": "Some of these results are doubtful; see the notes after them.", "structure": {"cell": {"a": 9.151}, "sites": [["Fr", "8c", 0.25, 0.25, 0.25], ["Mn", "4a", 0, 0, 0], ["F", "24e", 0.1985, 0, 0]], "relaxed_in": "r²SCAN+U (U = 1.7 eV on Mn)", "starting_structure": "a guess, made by putting other elements into another crystal's structure, with its cell estimated from like compounds, by learned potentials and a fit to DFT's volumes"}, "values": {"curie_temperature_K": null, "mean_field_temperature_K": null, "curie_weiss_temperature_K": -0.71, "model_keeps_the_order": false, "magnon_bandwidth_meV": null, "mean_spins_with_what_they_induce_μB": {"Mn": 3.0}, "chief_couplings": [{"pair": "Mn–Mn", "distance_Å": 6.47, "neighbours": 12, "J_meV": -0.02}, {"pair": "Mn–Mn", "distance_Å": 9.15, "neighbours": 6, "J_meV": 0.0}]}, "ground_state": {"method": "r²SCAN+U", "program": "dft", "energy_above_hull_meV_per_atom": 0, "magnetic_order": "ferromagnetic", "kind_of_order_is_decided_in_this_method": false}, "notes_on_the_results": {"notes": ["They are fitted to E = −Σ J e·e over pairs of unit vectors, so a positive J favours parallel spins. There are 2 couplings, out to 9.2 Å, which take in those of longer bonds. The fit misses the energies by 0.00 meV per spin, where those energies span 0.12 meV per spin. One of the orders lies 0.12 meV per spin below the calculated order.", "All of one atom's couplings add up to: Mn −0.18 meV.", "Cooled in UppASD, the model ends in a spiral or canted state, 0.12 meV per spin below this order. In that state the Mn–Mn pairs at 6.47 Å that are parallel in this order have a mean cosine of −0.33, and the Mn–Mn pairs at 9.15 Å that are parallel in this order have a mean cosine of +0.73.", "In a classical Monte Carlo (UppASD) the cooled state orders at 0.08 K, against 0.24 K in mean field. Since that state isn't the collinear order that was calculated, neither of its temperatures is given as a value. In one direction its order has next to no stiffness, since its layers or chains are hardly coupled or since couplings cancel, and a lone layer or chain of such spins never quite orders. So the Monte Carlo's figure is only an estimate: the temperature at which the order spreads across the finite sample that was simulated, or across one of its layers. Whether and where the real crystal orders would depend on its anisotropy and on quantum fluctuations, which are left out.", "The remaining notes are on the crystal's structure and ground state.", "The magnetic order is undecided, since the lowest states are too close to rank with confidence.", "The gap depends on the order: in r²SCAN+U and on the same k-points, another state, with opposed spins and no net moment, has a gap that is 0.12 eV wider."]}, "run_times": {"this_property": ["r²SCAN+U single point, 8 runs (spin-polarised): from 25 s (18 atoms, 36 k-points) to 2.0 min (36 atoms, 12 k-points) on 4 vCPUs (Intel Xeon), summing to 11 min.", "r²SCAN+U single point, 2 runs (36 atoms, 12 k-points, spin-polarised): 32 to 50 s each on 16 vCPUs (Intel Xeon).", "UppASD, classical Heisenberg Monte Carlo temperature scan with the model's ground state (1 spin and 9 couplings per cell, supercells of some thousands of spins): 20 s on 16 vCPUs (Intel Xeon).", "Together these used 70 vCPU-minutes."]}}